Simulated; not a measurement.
{"formula": "FrZnMnF6", "space_group": "Imma", "property": "altermagnetism and spin splitting", "method": {"name": "r²SCAN+U (U = 1.7 eV on Mn)", "program": "dft", "known_error": "Its classing of a given order agreed with a second analysis for all 137 antiferromagnets in our tests, so it is as sure as the calculated order and structure."}, "notes": ["The values leave out spin–orbit coupling.", "The remaining notes are on the crystal's structure and ground state.", "Nearly all the compounds of Fr from which the hull is built are copies of like elements' compounds, so a missing competing phase is likelier than usual.", "In our tests on five chlorides and bromides, the gap in r²SCAN with a U was up to 1.5 eV too narrow. We have tested no fluoride, whose gap may be several eV too narrow.", "r²SCAN+U can choose the wrong magnetic order, or give one to a crystal that really has none."], "values": {"is_altermagnet": false, "largest_spin_moment_within_a_sphere_μB": 3.31, "best_other_order_less_best_altermagnet_meV_per_magnetic_atom": -0.9}, "structure": {"cell": {"a": 7.195, "b": 7.709, "c": 10.321}, "sites": [["Fr", "4e", 0, 0.25, 0.6215], ["Zn", "4c", 0.25, 0.25, 0.25], ["Mn", "4a", 0, 0, 0], ["F", "4e", 0, 0.25, 0.3214], ["F", "4e", 0, 0.25, 0.9233], ["F", "16j", 0.1862, 0.0576, 0.1192]], "relaxed_in": "r²SCAN+U (U = 1.7 eV on Mn)", "starting_structure": "a guess, made by putting other elements into a known structure and scaling its cell"}, "ground_state": {"method": "r²SCAN+U", "program": "dft", "energy_above_hull_meV_per_atom": 0, "magnetic_order": "antiferromagnetic"}, "notes_on_the_results": {"notes": ["In the calculated order, spins are opposed in all of the Mn–Mn pairs at 3.85 Å. The real crystal's pattern can be another.", "It isn't an altermagnet, since a translation takes one spin's atoms to the other's, which makes the two spins' bands the same at every k-point. Of the orders that were searched, the best altermagnet lies 0.9 meV per Mn higher. That compares the best order of each sort on the structure and k-points of the search's rougher runs, and so leaves out what each gains by relaxing."]}}